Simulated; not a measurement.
{"formula": "Ca2InMoO6", "space_group": "C2/m", "property": "refractive index and optical absorption", "method": {"name": "r²SCAN+U by independent particles, moved to HSE06's gap, without excitons, local fields, phonons or spin–orbit coupling", "program": "dft", "known_error": "We have no test on magnets, and in our tests on 54 other crystals with direct gaps over 1.2 eV, it missed the refractive index measured below the gap by 3% on average."}, "notes": ["In a magnet one shift for all transitions is crude, and those within an ion's own shell, which colour many such crystals, are missing.", "Spin–orbit coupling, which is left out, may change the gap and this spectrum.", "The onsets share the error of HSE06's gap. In our one test on a magnet of a 4d or 5d metal HSE06's gap was about 2 eV wider than the measured one, and in 44 magnetic insulators of 3d metals it missed by 0.7 eV on average.", "The remaining notes are on the crystal's structure and ground state.", "The gap in r²SCAN+U may be too narrow, but a U on Mo or W can also open a gap in a crystal that is really a metal.", "r²SCAN+U can choose the wrong magnetic order, or give one to a crystal that really has none.", "A U can give moments to a compound with one d electron that really has none, as it does the metal SrVO₃, and VO₂, whose ions really pair."], "caution": "Some of these results are doubtful; see the notes after them.", "structure": {"cell": {"a": 9.661, "b": 5.677, "c": 5.614, "beta": 125.44}, "sites": [["Ca", "4i", 0.2495, 0, 0.7205], ["In", "2a", 0, 0, 0], ["Mo", "2d", 0, 0.5, 0.5], ["O", "4i", 0.2707, 0, 0.1596], ["O", "8j", 0.0644, 0.2566, 0.3218]], "relaxed_in": "r²SCAN+U (U = 2.7 eV on Mo)", "starting_structure": "a calculated one from the Alexandria database"}, "values": {"refractive_index_at_long_wavelengths": 2.17, "electronic_permittivity": 4.71, "refractive_index_at_589_nm": 2.26, "refractive_index_at_589_nm_by_polarisation": {"at 29° from b": 2.2, "at 34° from c": 2.22, "at 54° from a": 2.36}, "birefringence_at_long_wavelengths": 0.125, "birefringence_at_589_nm": 0.159, "abbe_number": null, "onset_of_direct_absorption_at_1_per_μm_eV": 3.32, "onset_above_band_gap_eV": 1.67, "onset_of_direct_absorption_at_10_per_μm_eV": 3.79, "direct_absorption_at_589_nm_per_μm": 0.59, "efficiency_of_an_ideal_solar_cell_0.5_μm_thick_by_direct_absorption_percent": 6.5}, "ground_state": {"method": "r²SCAN+U", "program": "dft", "energy_above_hull_meV_per_atom": 51, "magnetic_order": "antiferromagnetic"}, "notes_on_the_results": {"notes": ["Every transition is moved up by 0.33 eV, which makes the least direct gap 1.69 eV, as in HSE06. The band gap in HSE06 is 1.65 eV, and without phonons nothing is absorbed between the two.", "The transition across r²SCAN+U's least direct gap is forbidden or nearly so: its Kane energy 2|p|²/m is under 0.01 eV. The first transition at that point whose mean Kane energy is 1 eV or more lies 2.72 eV higher.", "Direct absorption that is under 1 per μm, but can still matter in a thick piece, begins at the least direct gap of 1.69 eV.", "Some polarisation reaches 1 per μm at 1.96 eV, but from 2.70 to 3.30 eV none does, and only at 3.63 eV do they all. The first polarisation lies at 36° from a and the last at 7° from a, 36° apart. In between, the strongest absorption falls back to 0.00 per μm, at 3.08 eV.", "Up to 9 eV, the mean ε₂, smoothed by 0.1 eV, has 5 peaks, of which the lowest in energy and the most prominent are 0.12 at 2.6 eV, 5.0 at 4.6 eV, 4.3 at 6.7 eV and 5.3 at 8.0 eV.", "Light of 589 nm lies above the direct gap, so the index there is the real part of a complex one, which we haven't tested and which can change fast with the wavelength. The mean index rises by 0.0662 from 656 to 486 nm, for an Abbe number of 19.0, which doesn't count, since the crystal absorbs at or near those wavelengths.", "Sunlight (AM1.5G) offers 24.2 mA/cm² above the band gap of 1.65 eV, of which a film 500 nm thick on a mirror, with no reflection at its front, absorbs 5.4. With only the radiative loss of a perfect absorber with that gap, a film's efficiency would be 6.5%.", "A weaker band lies below the main absorption, and the onset at 1 per μm may be either's.", "HSE06 can hold up moments and open a false gap in a compound of a 4d or 5d metal that is really a metal, as many ruthenates and molybdates are."]}, "run_times": {"this_property": ["HSE06 single point with band energies, 2 runs (20 atoms, 36 k-points, bands at 10 k-points, spin-polarised): 65 s to 2.4 min each on 16 vCPUs.", "PBEsol+U single point, 2 runs (20 atoms, 12 k-points, spin-polarised): 5 s each on 4 vCPUs (AMD EPYC).", "PBEsol+U search for the lowest filling of the orbitals (20 atoms, 12 k-points, spin-polarised, light settings): 28 s on 4 vCPUs (AMD EPYC).", "r²SCAN+U single point with independent-particle optics (20 atoms, 196 k-points, 170 bands, k·p interpolation between the k-points, spin-polarised): 1.8 min on 16 vCPUs (AMD EPYC).", "r²SCAN+U single point with independent-particle optics (20 atoms, 196 k-points, 1 k-point for the optics, 56 empty bands, spin-polarised): 1.7 min on 16 vCPUs (AMD EPYC).", "Together these used 1.9 vCPU-hours."]}}